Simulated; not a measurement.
{"formula": "NiSi3P4", "space_group": "I-42m", "property": "Seebeck coefficient against doping and temperature", "of": {"carriers": "holes"}, "method": {"name": "Boltzmann equation at a constant relaxation time, on HSE06's bands with spin–orbit coupling, as our own script fitted them to its levels and r²SCAN's", "program": "The DFT code and BoltzTraP2 26.3.1", "known_error": "In our tests on 16 doped crystals with gaps under 1 eV in r²SCAN, it missed 66 measured coefficients by 20 μV/K in the median, and nine in ten by under 70."}, "notes": ["BoltzTraP2 interpolated the bands from 431 k-points that symmetry leaves distinct, and misses further points near the edges by about 1 meV.", "Each mass is that of one parabolic band with as many holes and the same conductivity or Seebeck coefficient. Those are of the holes alone, and count the undoped crystal's own among them.", "The values without an axis are for grains of all orientations side by side.", "While one sign of carrier conducts, the coefficient depends on how the relaxation time changes with energy, and not on its length. The second set of values has scattering in proportion to the density of states, which in doped crystals missed measurements by more, nearly always falling short, and sometimes had the wrong sign.", "Doping only moves the Fermi level in the static crystal's bands, which is crude at 10²¹ per cm³. Phonon drag and polarons are left out, and whether the crystal can be so doped or so heated isn't calculated."], "caution": "Some of these results are doubtful; see the notes after them.", "structure": {"cell": {"a": 5.17, "c": 10.368}, "sites": [["Ni", "2a", 0, 0, 0], ["Si", "2b", 0, 0, 0.5], ["Si", "4d", 0, 0.5, 0.25], ["P", "8i", 0.2412, 0.2412, 0.1186]], "relaxed_in": "r²SCAN", "starting_structure": "a measured one from the Crystallography Open Database"}, "values": {"net_doping_per_cm3": [1e+18, 1e+19, 1e+20, 1e+21], "seebeck_coefficient_microvolt_per_K": {"300 K": [503, 308, 145, 64], "600 K": [635, 439, 254, 114], "900 K": [344, 504, 321, 153]}, "seebeck_coefficient_with_scattering_by_density_of_states_microvolt_per_K": {"300 K": [421, 230, 69, 32], "600 K": [532, 336, 154, 52], "900 K": [305, 402, 219, 79]}, "seebeck_coefficient_by_axis_microvolt_per_K": {"a": {"300 K": [507, 313, 150, 66], "600 K": [641, 445, 260, 116], "900 K": [333, 508, 325, 155]}, "c": {"300 K": [493, 299, 134, 59], "600 K": [620, 424, 240, 109], "900 K": [372, 494, 311, 150]}}, "conductivity_over_relaxation_time_1e18_per_ohm_m_s": {"300 K": [0.077, 0.76, 6.9, 53], "600 K": [0.063, 0.63, 6.0, 50], "900 K": [0.1, 0.55, 5.3, 47]}, "conductivity_over_relaxation_time_by_axis_1e18_per_ohm_m_s": {"a": {"300 K": [0.076, 0.76, 7.0, 58], "600 K": [0.066, 0.65, 6.3, 55], "900 K": [0.11, 0.59, 5.7, 51]}, "c": {"300 K": [0.079, 0.77, 6.7, 43], "600 K": [0.058, 0.58, 5.4, 41], "900 K": [0.086, 0.48, 4.6, 38]}}, "undoped_seebeck_coefficient_microvolt_per_K": {"600 K": 51, "900 K": 16}, "undoped_seebeck_coefficient_with_scattering_by_density_of_states_microvolt_per_K": {"600 K": 200, "900 K": 32}, "undoped_seebeck_coefficient_by_axis_microvolt_per_K": {"a": {"600 K": 11, "900 K": -1}, "c": {"600 K": 157, "900 K": 64}}, "undoped_conductivity_over_relaxation_time_1e18_per_ohm_m_s": {"600 K": 0.0025, "900 K": 0.087}, "undoped_conductivity_over_relaxation_time_by_axis_1e18_per_ohm_m_s": {"a": {"600 K": 0.0027, "900 K": 0.096}, "c": {"600 K": 0.0021, "900 K": 0.07}}, "undoped_carriers_of_each_sign_per_cm3": {"600 K": 2.1e+16, "900 K": 8.1e+17}, "fermi_level_below_the_valence_band_top_eV": {"300 K": [-0.08, -0.02, 0.07, 0.22], "600 K": [-0.23, -0.11, 0.02, 0.2], "900 K": [-0.39, -0.24, -0.06, 0.17]}, "conductivity_mass_in_electron_masses": {"300 K": [0.37, 0.37, 0.41, 0.53], "600 K": [0.45, 0.45, 0.47, 0.56], "900 K": [0.52, 0.52, 0.53, 0.6]}, "seebeck_mass_in_electron_masses": {"300 K": [1.1, 1.1, 1.3, 2.2], "600 K": [1.5, 1.5, 1.6, 2.1], "900 K": [1.8, 1.8, 1.9, 2.1]}, "highest_power_factor_over_relaxation_time_1e10_W_per_m_K2_s": {"300 K": 23, "600 K": 66, "900 K": 110}, "doping_at_that_power_factor_per_cm3": {"300 K": 7e+20, "600 K": 9e+20, "900 K": 1e+21}, "seebeck_coefficient_at_that_power_factor_microvolt_per_K": {"300 K": 75, "600 K": 120, "900 K": 153}, "with_a_coefficient_of_at_least_100_microvolt_per_K": {"highest_power_factor_over_relaxation_time_1e10_W_per_m_K2_s": {"300 K": 19}, "doping_at_that_power_factor_per_cm3": {"300 K": 3e+20}, "seebeck_coefficient_at_that_power_factor_microvolt_per_K": {"300 K": 100}}, "gap_of_these_bands_eV": 0.9}, "ground_state": {"method": "r²SCAN", "program": "dft", "energy_above_hull_meV_per_atom": 0, "magnetic_order": "none"}, "notes_on_the_results": {"notes": ["The bands are r²SCAN's, corrected by a fit to HSE06's own levels at 48 k-points. Near the edges the fit misses a point that is left out of it by about 5 meV, on average.", "The bands have a gap of 0.90 eV, against a gap of 0.43 eV in r²SCAN with spin–orbit coupling.", "Within 0.3 eV of their top, the valence bands have maxima at Γ (one valley, shared by 2 bands).", "The undoped crystal's own electrons and holes change the coefficient by 10 μV/K or more up to 10¹⁸ per cm³ at 900 K, and the second set's often at heavier doping and lower temperature too. Those values hang on the gap, and on giving electrons and holes the same relaxation time.", "The undoped values hang on the gap, and the coefficient above all on the assumption that electrons and holes have the same relaxation time. At 600 K they hold only for a perfect crystal, since a real one's defects can outnumber so few carriers. At 300 K the gap is too wide for the sums to give them.", "The highest power factor is sought among the dopings of 10¹⁷ to 10²¹ per cm³ that give the coefficient the carriers' own sign, and leave the Fermi level within 0.5 eV of the gap. At 900 K it is still rising at one of those limits. At 300 K its coefficient is under 100 μV/K in size, so the carriers' own conduction of heat would leave a poor thermoelectric.", "The remaining notes are on the crystal's structure and ground state.", "In r²SCAN, a gap as narrow as this crystal's is often half the real one, or less."]}, "run_times": {"this_property": ["r²SCAN+SOC single point with band energies, 6 runs (8 atoms, 128 k-points): from 9 s (bands at 30 k-points) to 23 s (bands at 124 k-points) on 16 vCPUs (AMD EPYC), summing to 1.7 min.", "r²SCAN+SOC single point with band energies, 2 runs (8 atoms, 128 k-points): 19 s (bands at 11 k-points) and 23 s (bands at 12 k-points) on 4 vCPUs (AMD EPYC).", "Gaussian-process model of a hybrid's correction to the bands, 3 runs: 2 s each on 4 vCPUs, summing to 6 s.", "HSE06+SOC single point with band energies, 2 runs (8 atoms, 75 k-points, light settings): 1.8 min (bands at 16 k-points) and 2.2 min (bands at 20 k-points) on 16 vCPUs (AMD EPYC).", "BoltzTraP2, band interpolation and Boltzmann transport (8 atoms, 16 bands, 431 irreducible k-points): 18 s on 4 vCPUs (AMD EPYC).", "BoltzTraP2, band interpolation and search for valleys (8 atoms, 16 bands, 431 irreducible k-points): 23 s on 4 vCPUs (AMD EPYC).", "Together these used 96 vCPU-minutes."]}}